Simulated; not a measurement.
{"formula": "AgPd(IO3)3", "space_group": "P-1", "property": "relaxed structure and ground state", "method": {"name": "optB86b-vdW", "program": "VASP 6.6.1", "in_general": "The crystal is relaxed with density functional theory in VASP, a plane-wave PAW code, using optB86b-vdW, a nonlocal van der Waals functional, with spin. DFT starts from a learned potential's guess (PET-MAD or PET-OMat) where that lies near the starting structure, and from the starting structure too where the guess goes far. A few collinear magnetic orders are tried wherever a moment survives, and the relaxation keeps the starting symmetry unless such an order lowers it. All this is at 0 K, for perfectly ordered crystals, without zero-point energy, spin–orbit coupling or a Hubbard U. VASP gives the energies, forces and stresses, and our own optimiser moves the atoms and the cell, with the stress corrected for the finite cutoff."}, "structure": {"cell": {"a": 7.145, "b": 8.097, "c": 8.504, "alpha": 63.59, "beta": 76.03, "gamma": 82.53}, "sites": [["Ag", "2i", 0.3053, 0.1521, 0.1661], ["Pd", "1a", 0, 0, 0], ["Pd", "1b", 0, 0, 0.5], ["I", "2i", 0.2528, 0.6425, 0.7695], ["I", "2i", 0.2809, 0.2119, 0.5973], ["I", "2i", 0.305, 0.7042, 0.2155], ["O", "2i", 0.084, 0.2316, 0.7825], ["O", "2i", 0.1043, 0.8696, 0.7266], ["O", "2i", 0.1102, 0.2393, 0.4485], ["O", "2i", 0.2062, 0.5649, 0.0103], ["O", "2i", 0.2823, 0.9285, 0.0113], ["O", "2i", 0.3201, 0.4562, 0.5069], ["O", "2i", 0.3456, 0.8245, 0.3449], ["O", "2i", 0.4395, 0.3407, 0.8698], ["O", "2i", 0.4875, 0.7578, 0.6899]], "relaxed_in": "optB86b-vdW", "starting_structure": "a measured one from the Crystallography Open Database", "before_relaxation": {"space_group": "P-1", "cell": {"a": 7.315, "b": 7.991, "c": 8.575, "alpha": 63.75, "beta": 76.59, "gamma": 82.27}, "sites": [["Ag", "2i", 0.3167, 0.1786, 0.1575], ["Pd", "1a", 0, 0, 0], ["Pd", "1b", 0, 0, 0.5], ["I", "2i", 0.2465, 0.644, 0.768], ["I", "2i", 0.2798, 0.2091, 0.603], ["I", "2i", 0.3058, 0.7156, 0.2144], ["O", "2i", 0.0791, 0.2238, 0.7721], ["O", "2i", 0.0894, 0.8586, 0.731], ["O", "2i", 0.1405, 0.2263, 0.4422], ["O", "2i", 0.2136, 0.5601, 0.0035], ["O", "2i", 0.2738, 0.9311, 0.0134], ["O", "2i", 0.3214, 0.4513, 0.5092], ["O", "2i", 0.325, 0.8335, 0.3455], ["O", "2i", 0.4461, 0.3266, 0.8576], ["O", "2i", 0.4625, 0.7641, 0.6871]]}}, "values": {"volume_Å3_per_atom": 15.27, "density_g_per_cm3": 5.74, "formation_energy_eV_per_atom": -0.376, "band_gap_eV": 1.54, "least_direct_gap_eV": 1.58, "magnetic_order": "none"}, "measured": ["Measured at 173 K: a = 7.315 Å, b = 7.991 Å, c = 8.575 Å, α = 63.75°, β = 76.59° and γ = 82.27° (Sun et al., Inorganic Chemistry, 2010; COD 4316839). The relaxed volume is 2.2% smaller. In the measured cell, the relaxed fractional coordinates put every atom within 0.24 Å of its measured place. One I atom's 3 nearest O in the measured crystal lie at a mean of 1.82 Å, and in the relaxed one the same atoms lie at a mean of 1.86 Å. Either the calculation or the measurement may be at fault, since published coordinates are often much less sure than the cell."], "notes_on_the_results": {"notes": ["Relaxed AgPd(IO₃)₃: space group P-1, 28 atoms in the primitive cell, 15.27 Å³ per atom, 5.74 g/cm³", "Neighbours: Ag has 6 O at 2.32 to 2.85 Å and 1 Pd at 2.99 Å [2 more O at 3.05 to 3.10 Å]. Pd1 has 6 O (2 at 1.99, 2 at 2.04 and 2 at 2.87 Å) [PdO₄ square]. Pd2 has 4 O (2 at 2.01 and 2 at 2.02 Å) and 2 Ag at 2.99 Å [PdO₄ square]. I1 and I2 have 3 O at 1.81 to 1.93 Å [IO₃ trigonal pyramid]. I3 has 4 O (2 at 1.85, 1 at 1.90 and 1 at 2.41 Å) [IO₃ trigonal pyramid]. O1 has 1 I at 1.89 Å and 1 Pd at 1.99 Å (I–O–Pd 118°). O2 has 1 I at 1.93 Å, 2 Pd at 2.02 and 2.87 Å and 1 Ag at 2.85 Å. O3 and O5 have 1 I at 1.89 to 1.90 Å, 1 Pd at 2.01 to 2.04 Å (I–O–Pd 111 to 113°) and 1 Ag at 2.71 to 2.80 Å. O4 has 1 I at 1.81 Å. O6 has 2 I at 1.81 and 2.41 Å (131° apart). O7, O8 and O9 have 1 I at 1.85 Å and 1 Ag at 2.32 to 2.49 Å (I–O–Ag 108 to 134°).", "The strongest bonds, judged by their lengths, form a three-dimensional network, which would be layers without the I–O bonds of 2.41 Å or more.", "Formation energy: −0.376 eV per atom, from fcc Ag (space group Fm-3m), fcc Pd (space group Fm-3m, ferromagnetic in optB86b-vdW, unlike the real metal), solid I₂ (space group Cmce) and O₂ molecules.", "Magnetism: no moments survive from a start with parallel spins.", "Band gap (optB86b-vdW): 1.54 eV, indirect, from the zone-boundary point k = (0, 0.5, 0) to the zone-boundary point k = (0.5, 0, 0). The least direct gap is 1.58 eV, at the zone-boundary point k = (0.5, 0, 0.5). Here k is in the reciprocal axes of the conventional cell."]}, "run_times": {"this_calculation": ["The learned potential PET-MAD, first guess at the structure, which DFT may not use (28 atoms): 18 s on 4 vCPUs (Intel Xeon).", "VASP, optB86b-vdW single point, 2 runs (28 atoms): 2.7 min (12 k-points, spin-polarised, light settings) and 5.5 min (60 k-points) on 32 vCPUs (AMD EPYC).", "The learned potential PET-OMat, finite-difference Hessian to precondition DFT's relaxation (28 atoms): 13 s on 4 vCPUs (Intel Xeon).", "VASP, optB86b-vdW relaxation (28 atoms, 12 k-points, 7 steps): 11 min on 32 vCPUs (AMD EPYC).", "VASP, optB86b-vdW single point with band energies (28 atoms, 36 k-points, bands at 185 k-points): 17 min on 32 vCPUs (AMD EPYC).", "Together these used 20 vCPU-hours."]}}